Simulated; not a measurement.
{"formula": "BaNiUSe3", "space_group": "Cmcm", "property": "band gap", "method": {"name": "HSE06, without phonons or spin–orbit coupling", "program": "dft", "known_error": "In our tests HSE06 left no gap in two magnets that are measured to have one of about 1 eV or more."}, "notes": ["The calculation keeps the crystal's symmetry, so it could miss a gap that needs orbitals or charges to order, or atoms to pair.", "The remaining notes are on the crystal's structure and ground state.", "A partly filled 5f shell has several states in r²SCAN, and a calculation can end in one that is up to 0.1 eV per atom above the lowest, with another gap and another ranking of the magnetic orders.", "The ground state's moments on uranium are the spins alone, without the orbital moments that spin–orbit coupling brings. The real moments on uranium, and their order, may be quite different, or they may vanish.", "r²SCAN puts the filled 5f levels of uranium too high and the empty ones too low, so the real gap may be much wider than r²SCAN's.", "r²SCAN+rVV10 can choose the wrong magnetic order, or give one to a crystal that really has none."], "caution": "Some of these results are doubtful; see the notes after them.", "values": {"band_gap_eV": 0.0}, "structure": {"cell": {"a": 4.098, "b": 13.947, "c": 10.558}, "sites": [["Ba", "4c", 0, 0.2578, 0.25], ["Ni", "4c", 0, 0.5305, 0.25], ["U", "4a", 0, 0, 0], ["Se", "4c", 0, 0.9353, 0.25], ["Se", "8f", 0, 0.3642, 0.5684]], "relaxed_in": "r²SCAN+rVV10", "starting_structure": "a calculated one from the Alexandria database"}, "ground_state": {"method": "r²SCAN+rVV10", "program": "dft", "energy_above_hull_meV_per_atom": 35, "band_gap_eV": 0.25, "band_gap_with_spin_orbit_eV": 0.22, "magnetic_order": "ferrimagnetic", "kind_of_order_is_decided_in_this_method": false}, "notes_on_the_results": {"notes": ["HSE06 closes the semilocal gap, though in our runs on magnetic salts it nearly always widened so narrow a gap, so its electrons may have settled in another state.", "The valence and conduction bands overlap, by at least 0.48 eV.", "Neither spin has a gap at the Fermi level in HSE06.", "HSE06's state is the lower of two that were found with the d or f orbitals filled differently, by 2 meV per atom.", "The remaining notes are on the crystal's structure and ground state.", "The magnetic order is undecided, since the lowest states are too close to rank with confidence.", "The gap depends on the order: in r²SCAN+rVV10 and on the same k-points, another state, with opposed spins and no net moment, has a gap that is 0.14 eV wider."]}, "run_times": {"this_property": ["HSE06 single point with band energies, 2 runs (12 atoms, 24 k-points, bands at 6 k-points, spin-polarised): 8.9 to 13 min each on 16 vCPUs.", "PBEsol+U single point, 2 runs (12 atoms, 12 k-points, spin-polarised): 22 s to 5.3 min each on 4 vCPUs (Intel Xeon).", "PBEsol+U search for the lowest filling of the orbitals (12 atoms, 12 k-points, spin-polarised, light settings): 8.1 min on 4 vCPUs (Intel Xeon).", "Together these used 6.8 vCPU-hours."]}}